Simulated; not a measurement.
{"formula": "K(IF5)2(HF2)", "space_group": "I4/mcm", "property": "refractive index and optical absorption", "method": {"name": "r²SCAN by independent particles, moved to HSE06's gap, without excitons, local fields, phonons or spin–orbit coupling", "program": "dft", "known_error": "In our tests on 54 crystals with direct gaps over 1.2 eV, it missed the refractive index measured below the gap by 3% on average, while Abbe numbers were about a quarter too high, and absorption near the edge was often only half the measured."}, "notes": ["If p, d or f levels of I form a band edge, spin–orbit coupling mixes them, which can brighten a weak or forbidden transition, though not one that parity forbids, and can shrink the spread between polarisations.", "The onsets rest on HSE06's gap, which is too narrow in such halides, and leave out excitons, which lower a real edge and so take back part of that error. In our tests on five, that gap lay from 1.5 eV under the measured edge of absorption to 0.3 above it.", "Coordinates of k are in the reciprocal axes of the conventional cell.", "The remaining notes are on the crystal's structure and ground state.", "The gap of a halide in r²SCAN is typically 25 to 35% too narrow, by our tests.", "With spin–orbit coupling a gap in r²SCAN is usually too narrow, so it needn't be nearer the real one than the gap without."], "caution": "Some of these results are doubtful; see the notes after them.", "structure": {"cell": {"a": 9.812, "c": 10.586}, "sites": [["K", "4a", 0, 0, 0.25], ["H", "4b", 0, 0.5, 0.25], ["I", "8h", 0.157, 0.657, 0], ["F", "8g", 0, 0.5, 0.1422], ["F", "8h", 0.2907, 0.7907, 0], ["F", "32m", 0.0834, 0.2215, 0.3749]], "relaxed_in": "r²SCAN", "starting_structure": "a measured one from the Crystallography Open Database"}, "values": {"refractive_index_at_long_wavelengths": 1.52, "electronic_permittivity": 2.32, "refractive_index_at_589_nm": 1.54, "refractive_index_at_589_nm_by_polarisation": {"across c": 1.52, "along c": 1.58}, "birefringence_at_long_wavelengths": 0.063, "birefringence_at_589_nm": 0.067, "abbe_number": 45, "onset_of_direct_absorption_at_1_per_μm_eV": 6.52, "onset_above_band_gap_eV": 0.08, "onset_of_direct_absorption_at_10_per_μm_eV": 6.69, "direct_absorption_at_589_nm_per_μm": 0, "efficiency_of_an_ideal_solar_cell_0.5_μm_thick_by_direct_absorption_percent": 0.0}, "ground_state": {"method": "r²SCAN", "program": "dft", "energy_above_hull_meV_per_atom": 0, "magnetic_order": "none"}, "notes_on_the_results": {"notes": ["Every transition is moved up by 1.08 eV, which makes the least direct gap 6.44 eV, as in HSE06. That is also its band gap.", "The transition across r²SCAN's least direct gap, at the zone-boundary point k = (0, 0, 1), is forbidden or nearly so: its Kane energy 2|p|²/m is under 0.01 eV. The first transition at that point whose mean Kane energy is 1 eV or more lies 0.50 eV higher.", "Some polarisation reaches 1 per μm at 6.51 eV, and at 6.76 eV all of them do, a spread of 0.25 eV. By axis, it is first reached at 6.51 eV across c and 6.76 eV along c.", "Up to 13 eV, the mean ε₂, smoothed, has peaks of 3.7 at 7.3 eV, 3.6 at 7.7 eV, 2.1 at 8.5 eV and 3.7 at 10.7 eV.", "Spin–orbit coupling, which is left out, narrows the least direct gap by 0.20 eV, and may move the onsets by as much."]}, "run_times": {"this_property": ["HSE06 single point with band energies (32 atoms, 16 k-points, bands at 2 k-points): 50 s on 16 vCPUs (AMD EPYC).", "r²SCAN single point with independent-particle optics, 2 runs (32 atoms, 32 k-points): 35 s (1 k-point for the optics, 64 empty bands) and 31 min (105 empty bands) on 4 vCPUs (AMD EPYC).", "Together these used 2.3 vCPU-hours."]}}